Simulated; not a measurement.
{"formula": "Ca2MgSi2O7", "space_group": "P-42_1m", "property": "piezoelectric response", "method": {"name": "r²SCAN, from the Berry phases and stresses of strained cells, the Born charges and the vibrations at Γ, at 0 K", "program": "dft", "known_error": "In our tests of r²SCAN on three crystals like wurtzite, d₃₃ was 2 to 20% from the measured one, and a soft crystal's coefficients, or those whose electrons' and atoms' parts largely cancel, can be much further off."}, "notes": ["The coefficients are the independent ones of one domain, in Voigt's notation, with x along a and y in the plane of a and b. e is for a held strain, and d for a free crystal.", "The remaining notes are on the crystal's structure and ground state.", "The gap in r²SCAN is typically 20 to 30% too narrow, by our tests."], "values": {"largest_longitudinal_e_C_per_m2": 0.05, "largest_longitudinal_d_pC_per_N": 1.5, "largest_shear_d_pC_per_N": 5.2, "size_of_hydrostatic_d_pC_per_N": 0.0, "largest_longitudinal_g_mV_m_per_N": 15.9, "largest_thickness_coupling_k2_percent": 0.0, "largest_shear_thickness_coupling_k2_percent": 0.7, "largest_clamped_film_e31f_C_per_m2": 0.2, "largest_harvesting_figure_GPa": 0.5, "e_C_per_m2": {"e14": 0.15, "e36": -0.18}, "d_pC_per_N": {"d14": 5.2, "d36": -2.8}, "elastic_constants_GPa": {"C11": 158, "C12": 89.2, "C13": 54.5, "C33": 164, "C44": 28.5, "C66": 63.5}}, "measured": ["Measured: C11 175 GPa (295 K, piezoelectric resonance).", "Measured: C13 66 GPa (295 K, piezoelectric resonance).", "Measured: C33 151 GPa (295 K, piezoelectric resonance).", "Measured: C44 30 GPa (295 K, piezoelectric resonance).", "Measured: C66 54 GPa (295 K, piezoelectric resonance)."], "structure": {"cell": {"a": 7.821, "c": 4.984}, "sites": [["Ca", "4e", 0.1682, 0.6682, 0.4956], ["Mg", "2a", 0, 0, 0], ["Si", "4e", 0.3591, 0.8591, 0.0689], ["O", "2c", 0, 0.5, 0.8141], ["O", "4e", 0.3582, 0.8582, 0.7477], ["O", "8f", 0.0819, 0.1847, 0.7813]], "relaxed_in": "r²SCAN", "starting_structure": "a calculated one from the Materials Project"}, "ground_state": {"method": "r²SCAN", "program": "dft", "energy_above_hull_meV_per_atom": 21, "magnetic_order": "none"}, "notes_on_the_results": {"notes": ["The longitudinal e is largest in size along (x, y, z) = (0.58, 0.58, 0.58), at +0.05 C/m². Of that, +0.04 comes from the electrons with the atoms held, and +0.01 from the atoms' shifts.", "A plate's most nearly longitudinal thickness vibration has a coupling k² of under 0.1%, however the plate is cut. A shear thickness vibration's k² is up to 0.7%, with the normal along the lattice's [110]. Its motion is along (x, y, z) = (0.00, 0.00, 1.00), with an e of 0.15 C/m² in size and a stiffness at zero field of 28.5 GPa. The static permittivity along that normal is 12.5.", "In a film that its substrate holds in the plane, the transverse coefficient e₃₁,f, which is the charge on its faces for a stretch in the plane, is up to 0.20 C/m² in size, with the film's normal along (x, y, z) = (0.59, 0.59, 0.55). With that normal, e₃₁,f is −0.20 C/m² for a stretch along (x, y, z) = (−0.39, −0.39, 0.84), against +0.07 for one across that. Of the −0.20, −0.04 comes from the electrons with the atoms held, and −0.16 from the atoms' shifts, to which the vibration at 70 cm⁻¹ (55% O and 30% Ca, by kinetic energy) gives −0.21. The harvesting figure e₃₁,f²/ε is up to 0.5 GPa, with the normal along c, where e₃₁,f is 0.18 C/m² in size and the film's relative permittivity is 7.1.", "In size, the largest longitudinal d is 1.5 pC/N, along (x, y, z) = (0.58, 0.58, 0.58). The largest voltage coefficient g of a plate with electrodes on its faces, which is d over the free crystal's permittivity, both along its normal, is 15.9 mV m/N, along (x, y, z) = (0.54, 0.54, 0.65). The largest shear coefficient of any cut is 5.2 pC/N in size, with the field along a, and the shear in the plane normal to the field. The crystal isn't polar, so an equal pressure on all sides gives no polarisation."]}, "run_times": {"this_property": ["r²SCAN DFPT Γ-point phonons, permittivity and Born charges with their ground state (24 atoms, 45 k-points, 45-point k-mesh for the density and further k-points of its own for the field's response): 60 s on 16 vCPUs (Intel Xeon).", "r²SCAN single point with Berry-phase polarisation, 3 runs (24 atoms, 80 k-points): 47 to 53 s each on 4 vCPUs (AMD EPYC), summing to 2.5 min.", "r²SCAN single point with Berry-phase polarisation, 2 runs (24 atoms, 80 k-points): 29 to 31 s each on 16 vCPUs (AMD EPYC).", "Together these used 42 vCPU-minutes."]}}